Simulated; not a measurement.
{"formula": "TaNbCrFe", "space_group": "F-43m", "property": "orbital make-up of the electronic states", "method": {"name": "r²SCAN, with Löwdin's projections of the states", "program": "our DFT code", "known_error": "In our tests on 61 crystals, our DFT code and VASP agreed within 0.05 eV on a centre and 1 point on a share nine times in ten, but another choice of orbitals often changes a share by 10 to 60% of itself, and typically moves a centre by 0.1 eV, or by 0.3 for an early metal's d and 0.7 for a metal's p."}, "notes": ["Our DFT code projects the states on free atoms' orbitals, made orthogonal by Löwdin's method, and our own script averages over energy, so counts and shares are approximate.", "A shell's centre is the mean energy of the middle 80% of its filled states, over all its element's atoms, and its marks are the means around their 10% and 90% points. Its count includes its share of the bonds, so a formally empty shell has one too.", "Energies are from the Fermi level, and states are counted down to −12 eV, or −17 for Ta 5d, Nb 4d and Cr 3d. A shell may have gaps between its marks, so its centre is a mean and needn't be a level. Weight in a distant band can pull a mark far out, and the centre too.", "Densities of states are of both spins, and are converged to about 5%, except beside narrow peaks and in dips. Those at the Fermi level are averaged over about 0.1 eV, so beside a steep edge they take in its tail.", "The rest of the states lies in shells that aren't named, such as most elements' outer s, or in no orbital, as between the atoms. Most metals' empty p shells aren't projected on, so their neighbours' counts and shares take in part of that weight.", "These states are calculated without spin–orbit coupling, which would split Ta 5d.", "The remaining notes are on the crystal's structure and ground state.", "r²SCAN puts the magnetic metals Cr, Fe and Co too low in energy beside many of their compounds, so one that has been made can seem unstable, most of all where that element is among its competing phases.", "r²SCAN can give a metal moments that are too large, or that the real one lacks, and can choose the wrong order."], "values": {"filled_shells": {"Ta 5d": {"electrons_per_atom": 4.0, "centre_eV": -2.54, "lower_mark_eV": -4.2, "upper_mark_eV": -0.9}, "Nb 4d": {"electrons_per_atom": 4.3, "centre_eV": -2.61, "lower_mark_eV": -4.4, "upper_mark_eV": -1.0}, "Cr 3d": {"electrons_per_atom": 5.3, "centre_eV": -1.57, "lower_mark_eV": -3.6, "upper_mark_eV": -0.5}, "Fe 3d": {"electrons_per_atom": 6.8, "centre_eV": -2.1, "lower_mark_eV": -3.6, "upper_mark_eV": -0.7}}, "states_at_the_fermi_level_per_eV_per_atom": 0.39, "mean_states_per_eV_per_atom_in_ranges_from_the_fermi_level": {"−1.5 to 0 eV": 1.28, "−0.3 to 0 eV": 0.61, "0 to 0.3 eV": 0.55, "0 to 1.5 eV": 0.73}, "shares_at_the_fermi_level_percent": {"Cr 3d": 27, "Fe 3d": 26, "Nb 4d": 17, "Ta 5d": 14, "the rest": 16}, "states_at_the_fermi_level_per_eV_per_atom_of_its_element": {"Ta 5d": 0.22, "Nb 4d": 0.26, "Cr 3d": 0.41, "Fe 3d": 0.4}}, "structure": {"cell": {"a": 6.127}, "sites": [["Ta", "4a", 0, 0, 0], ["Nb", "4b", 0.5, 0.5, 0.5], ["Cr", "4c", 0.25, 0.25, 0.25], ["Fe", "4d", 0.75, 0.75, 0.75]], "relaxed_in": "r²SCAN", "starting_structure": "a calculated one from the Alexandria database"}, "ground_state": {"method": "r²SCAN", "program": "our DFT code", "energy_above_hull_meV_per_atom": 110, "magnetic_order": "antiferromagnetic"}, "notes_on_the_results": {"notes": ["Within 1.5 eV of the Fermi level the density of states, per eV and atom and averaged over about 0.1 eV, is highest (1.95) at −1.10 eV. It stays above half of that from −2.68 to −0.58 eV, which reaches beyond those 1.5 eV. Within 1.5 eV of the Fermi level it is lowest (0.37) at −0.05 eV."]}, "run_times": {"this_property": ["Our DFT code, r²SCAN single point with density of states (8 atoms, 384 k-points, 2,475-point k-mesh for the density of states, spin-polarised): 63 s on 16 vCPUs (AMD EPYC)."]}}